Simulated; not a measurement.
{"formula": "FeNi6Ag", "space_group": "P4/mmm", "property": "magnetocrystalline anisotropy and orbital moments", "method": {"name": "r²SCAN with spin–orbit coupling, in the projected form, by second variation, summed by tetrahedra", "program": "dft", "known_error": "On 20 ferromagnetic metals in our tests, given their measured structures and orders, it had the measured easy direction for 16 and the anisotropy constant within a factor of two for 10, but another order can reverse its sign. r²SCAN has no unique form for spins that can tilt. On 60 random magnets with small cells, in the DFT code but with smearing, older PAW data and coarser k-meshes, the spin–orbit part in its multicollinear form, which we trust less, differed from the projected form's by a median of 21%, and had the other sign for 6. In the projected form, second variation came within 10% of self-consistent runs for 56 of the 58 of those that had both."}, "notes": ["The anisotropy is for 0 K, and includes the dipolar energy. We haven't tested the orbital moments against measurements.", "An element's sites are numbered as they come in the structure.", "The remaining notes are on the crystal's structure and ground state.", "r²SCAN puts the magnetic metals Cr, Fe and Co too low in energy beside many of their compounds, so one that has been made can seem unstable, most of all where that element is among its competing phases.", "r²SCAN can give a metal moments that are too large, or that the real one lacks, and can choose the wrong order."], "caution": "Some of these results are doubtful; see the notes after them.", "values": {"anisotropy_constant_MJ_per_m3": -0.013, "anisotropy_energy_meV_per_magnetic_atom": -0.001, "easy_plane_at_right_angles_to": "c", "direction_is_clear_of_the_k_point_error": false, "spin_magnetisation_T": 0.88, "orbital_moments_μB": {"spins along c": {"Fe": 0.054, "Ni1": 0.042, "Ni2": 0.067, "Ni3": 0.046}, "spins along a": {"Fe": 0.05, "Ni1": 0.038, "Ni2": 0.058, "Ni3": 0.047}}}, "structure": {"cell": {"a": 3.584, "c": 7.149}, "sites": [["Fe", "1a", 0, 0, 0], ["Ni", "1c", 0.5, 0.5, 0], ["Ni", "1d", 0.5, 0.5, 0.5], ["Ni", "4i", 0, 0.5, 0.2354], ["Ag", "1b", 0, 0, 0.5]], "relaxed_in": "r²SCAN", "starting_structure": "a guess, made by putting other elements into a known structure and scaling its cell"}, "ground_state": {"method": "r²SCAN", "program": "dft", "energy_above_hull_meV_per_atom": 134, "magnetic_order": "ferromagnetic"}, "notes_on_the_results": {"notes": ["Spin–orbit coupling is added to the collinear state by second variation. In r²SCAN the spin moments within atomic spheres are Fe 3.13, Ni1 0.77, Ni2 0.70, Ni3 0.73 μB. The magnetic atoms are taken to be those of Fe, Ni1, Ni2 and Ni3.", "The spins come out lying in the plane at right angles to c. Along c they cost 0.0010 meV per magnetic atom more, so K = −0.0126 MJ/m³, to within about 0.0364 from the k-points and how they are summed. K is too near its error, so which direction is easier isn't settled.", "In meV per magnetic atom, the energy along a less that along c is made of +0.0020 from spin–orbit coupling in second variation with smearing, +0.0038 from removing the smearing and −0.0068 from the dipolar fields between the atoms (without a sample's shape). Half the change in each element's spin–orbit energy is Fe +0.0040, Ni −0.0082, Ag +0.0059. That splits what two elements cause together equally between them, and would add up to the first part if second order were exact. The shares leave out what removing the smearing adds, so they are at best a rough guide to which element causes the anisotropy.", "Orbital moments are means over a site's atoms, projected on orthogonalised (Löwdin) atomic orbitals, in second variation, and positive where parallel to the atom's spin.", "The anisotropy field 2|K|/M would be 0.0359 T, but no field, magnetic hardness or energy product is given as a value, since K's sign isn't settled.", "The elements' parts nearly cancel, so second variation may be far off a self-consistent result.", "The dipolar part is summed over the spin density of the run without spin–orbit coupling. It leaves out each atom's field on itself, taking an atom to be all the points that lie nearest to it.", "In its projected form, r²SCAN sees the spin density only along the direction that is being tested, so a tilt of the spins away from that direction has no exchange field.", "The finest k-mesh has 3,456 points. The directions' energies are summed on it by tetrahedra, which have no smearing but converge more slowly with the k-mesh. The density, the spin and orbital moments and the elements' shares have a Gaussian smearing of 0.1 eV. The PAW data and the cutoff, of 561 eV, are the defaults of the DFT code."]}, "run_times": {"this_property": ["r²SCAN single point (8 atoms, 432 k-points, spin-polarised): 17 s on 4 vCPUs (Intel Xeon).", "NumPy and SciPy, dipolar sum over the spin density: 4 s on 4 vCPUs (Intel Xeon).", "r²SCAN single point with force-theorem magnetic anisotropy, continued from the converged state (8 atoms, 432 k-points, 3,456-point k-mesh for the non-self-consistent bands, spin-polarised): 3.0 min on 4 vCPUs (Intel Xeon).", "Together these used 13 vCPU-minutes."]}}